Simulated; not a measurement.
{"formula": "ZnCr2O4", "space_group": "Fd-3m", "property": "lattice thermal conductivity", "of": {"temperature_K": 600}, "method": {"name": "the phonons' Boltzmann equation with three-phonon, four-phonon and isotope scattering but none by spins, and wave-like tunnelling between branches, on forces from r²SCAN+U", "program": "The DFT code, phono3py 4.13 and FourPhonon 1.3, with our own scripts for the force constants", "known_error": "In our test of r²SCAN near 300 K on 44 crystals that are bonded in three dimensions, it lay typically 13% above single crystals' measured values and 50% above polycrystals', and one in ten was off by a factor of 2. None of those was a metal or a magnet, or held hydrogen."}, "notes": ["The conductivity is a mean over directions, for the perfect lattice as it is at 0 K, whether or not that survives to this temperature.", "The force constants were fitted to the forces in 22 randomly displaced supercells, with Born charges found by perturbation theory with PBEsol+U, on the crystal as relaxed in that, with a U of 2.8 eV on Cr.", "The strongest bonds set the cubic forces' share, which says little of a loosely held atom.", "The carriers' medians are weighted by the heat that each mode carries, and that of the free path needn't be the product of the other two. These medians follow whichever modes still carry the heat, so more scattering can raise them.", "Branches are counted from the lowest at each wavevector.", "The phonons' mesh has 729 wavevectors, and a listed mode's share of the heat is that of all its equivalent wavevectors together. The modes nearest Γ also stand for the longer waves that the mesh misses, so their shares, and those of the lowest frequencies, depend on the mesh.", "Tunnelling between branches is in the conductivity, and is left out of the shares of the heat and of the medians.", "The crystal is taken as perfectly ordered, and any mixing of its elements on one kind of site, as in a solid solution, would usually lower the conductivity, and greatly if their masses differ widely.", "The heat capacity and the diffusivity too are the vibrations' alone.", "Wavevectors q are in the reciprocal axes of the conventional cell.", "The remaining notes are on the crystal's structure and ground state.", "In our tests on oxides, the gap in r²SCAN with a U missed measured ones by 0.5 eV on average, and was about as often too wide as too narrow.", "r²SCAN+U can choose the wrong magnetic order, or give one to a crystal that really has none."], "caution": "The crystal's structure or ground state is in some doubt; see the notes after the results.", "values": {"conductivity_W_per_m_K": 20, "isotopically_pure_conductivity_W_per_m_K": 20, "conductivity_in_100_nm_grains_W_per_m_K": 10, "frequency_below_which_heat_is_carried_in_100_nm_grains_cm-1": {"50%": 110, "90%": 276}, "percent_of_heat_by_the_lowest_three_branches_in_100_nm_grains": 66, "lattice_thermal_diffusivity_mm2_per_s": 5.4, "isochoric_heat_capacity_MJ_per_m3_K": 3.67, "heat_carriers": {"median_free_path_nm": 92, "median_speed_km_per_s": 3.7, "median_lifetime_ps": 21, "percent_of_heat_capacity_that_carries_half_the_heat": 0.72}, "frequency_below_which_heat_is_carried_cm-1": {"50%": 78, "90%": 238}, "percent_of_heat_by_frequency_cm-1": {"0 to 50": 19, "50 to 100": 44, "100 to 150": 18, "150 to 200": 3, "200 to 250": 8, "250 to 300": 5, "over 300": 4}, "percent_of_heat_by_branch": {"1": 27, "2": 34, "3": 20, "4": 1, "5": 0, "6": 0, "7 to 42": 18}, "modes_that_carry_the_most_heat": [{"branch": 3, "at": "q = (1/9, 1/9, 1/9)", "equivalent_wavevectors": 8, "frequency_cm-1": 59, "speed_km_per_s": 7.5, "lifetime_ps": 43, "percent_of_heat": 7.2}, {"branch": 2, "at": "q = (2/9, 0, 0)", "equivalent_wavevectors": 6, "frequency_cm-1": 35, "speed_km_per_s": 4.0, "lifetime_ps": 130, "percent_of_heat": 4.4}, {"branch": 1, "at": "q = (2/9, 0, 0)", "equivalent_wavevectors": 6, "frequency_cm-1": 35, "speed_km_per_s": 4.0, "lifetime_ps": 130, "percent_of_heat": 4.4}, {"branch": 1, "at": "q = (1/9, 1/9, 1/9)", "equivalent_wavevectors": 8, "frequency_cm-1": 27, "speed_km_per_s": 3.5, "lifetime_ps": 120, "percent_of_heat": 4.2}, {"branch": 2, "at": "q = (1/9, 1/9, 1/9)", "equivalent_wavevectors": 8, "frequency_cm-1": 27, "speed_km_per_s": 3.5, "lifetime_ps": 120, "percent_of_heat": 4.2}, {"branch": 2, "at": "q = (2/9, 2/9, 0)", "equivalent_wavevectors": 12, "frequency_cm-1": 50, "speed_km_per_s": 4.0, "lifetime_ps": 76, "percent_of_heat": 4.2}, {"branch": 2, "at": "q = (1/3, 1/9, 1/9)", "equivalent_wavevectors": 24, "frequency_cm-1": 56, "speed_km_per_s": 3.7, "lifetime_ps": 47, "percent_of_heat": 4.2}, {"branch": 3, "at": "q = (1/3, 1/9, 1/9)", "equivalent_wavevectors": 24, "frequency_cm-1": 107, "speed_km_per_s": 6.8, "lifetime_ps": 11, "percent_of_heat": 3.1}], "heat_capacity_weighted_anharmonic_linewidth_percent_of_frequency": 1.3, "cubic_forces_at_classical_thermal_displacements_percent_of_harmonic": 22, "four_phonon_percent_of_heat_carrying_phonons_scattering": 11, "tunnelling_percent_of_conductivity": 3}, "structure": {"origin_choice": 2, "cell": {"a": 8.33}, "sites": [["Zn", "8a", 0.125, 0.125, 0.125], ["Cr", "16d", 0.5, 0.5, 0.5], ["O", "32e", 0.2612, 0.2612, 0.2612]], "relaxed_in": "r²SCAN+U (U = 1 eV on Cr)", "starting_structure": "a calculated one from the Open Quantum Materials Database"}, "ground_state": {"method": "r²SCAN+U", "program": "dft", "energy_above_hull_meV_per_atom": 0, "magnetic_order": "antiferromagnetic"}, "notes_on_the_results": {"notes": ["The forces are those of the antiferromagnetic state that was calculated, at 0 K. Its spins then have less symmetry than the crystal, so the fit averages the force constants over their domains, and misses the harmonic forces by 5.0%. Heat that the spins carry is left out, and so is their scattering of phonons. That scattering would lower the lattice's part, above all where the spins are disordered. In our test at 300 K, MnF₂, MnO and MnTe, and NiO and Fe₂O₃ with a U, came out at 0.7 to 1.4 times their measured conductivities, but Cr₂O₃ at 3.4 times.", "The conductivity would be 12% higher without four-phonon scattering, and unchanged in the relaxation-time approximation.", "Our own correction for the longest sound waves, which phono3py's mesh samples poorly, gives 14% of the conductivity.", "The grains' walls are taken to scatter every phonon. The conductivity in grains includes 0.49 W/(m K) of tunnelling, which was calculated again with the walls' scattering added to the modes' widths.", "By the fitted force constants, the lowest optical mode at Γ is 183 cm⁻¹, with 95% of its kinetic energy on Zn; and the lowest mode of the waves that double the cell, at L, is 103 cm⁻¹, moving the atoms mostly across the wavevector, with 46% of its kinetic energy on Cr, 27% on Zn and 26% on O. A mode can be low because its atoms are heavy, so these shares needn't show which atom is held most loosely.", "A separate calculation of its harmonic spectrum, by frozen waves, found no imaginary mode at its own wavevectors.", "The remaining notes are on the crystal's structure and ground state.", "The crystal's relaxation began in space group I4_1/amd with 14 atoms in the primitive cell, and ended within 0.03 Å of the higher symmetry of space group Fd-3m.", "Learned potentials relaxed some other structures of this formula and put them higher, and DFT didn't calculate them, so one may still be lower.", "In its magnetic order, a distortion strains the crystal by up to 0.2% and shifts atoms by up to 0.01 Å, which is averaged out in the structure that is given."]}, "run_times": {"this_property": ["Drawing of randomly displaced supercells: 1 s on 4 vCPUs (Intel Xeon).", "r²SCAN+U single point, 26 runs (spin-polarised): from 12 s (112 atoms, 2 k-points) to 2.6 min (140 atoms, 2×2×2 k-mesh) on 16 vCPUs, summing to 20 min.", "PBEsol+U single point, 2 runs (28 atoms, spin-polarised): 23 s (32 k-points) and 47 s (150 k-points) on 4 vCPUs (Intel Xeon).", "PBEsol+U relaxation (28 atoms, 32 k-points, spin-polarised, 6 steps): 16 s on 16 vCPUs (Intel Xeon).", "PBEsol+U single point with band energies, 3 runs (28 atoms, 150 k-points, spin-polarised): from 34 s (bands at 19 k-points) to 39 s (bands at 34 k-points) on 16 vCPUs (Intel Xeon), summing to 1.9 min.", "PBEsol+U DFPT permittivity and Born charges with their ground state (28 atoms, 64 k-points, further k-points of its own for the field's response, spin-polarised): 1.8 min on 16 vCPUs (Intel Xeon).", "phono3py and FourPhonon, phonon Boltzmann transport with three-phonon scattering and randomly sampled four-phonon processes, after a fit of force constants to given forces (14 atoms, 729 three-phonon q-points): 90 s on 16 vCPUs (Intel Xeon).", "Together these used 7.0 vCPU-hours."]}}